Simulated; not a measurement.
{"formula": "LiAsO3", "space_group": "C2/c", "property": "effective masses", "method": {"name": "r²SCAN without spin–orbit coupling or phonons, as the bare bands' conductivity masses, averaged over each edge's carriers at 300 K", "program": "The DFT code and BoltzTraP2 26.3.1", "known_error": "We have no test on bands as narrow as its holes', whose masses depend strongly on the functional, and whose real carriers often hop as small polarons, while in our tests the electrons' masses of 12 semiconductors were 8% off HSE06's."}, "notes": ["A carrier's mass is the harmonic mean over directions.", "The distance to the next band is the least at one k-point, among the states within 0.1 eV of the edge.", "Coordinates of k are in the reciprocal axes of the conventional cell.", "The remaining notes are on the crystal's structure and ground state.", "A real form can lie above another if it is made at high pressure or temperature. DFT can also misrank two forms, as r²SCAN puts rutile above anatase, and hcp Co above bcc.", "The gap in r²SCAN is typically 20 to 30% too narrow, by our tests."], "caution": "The crystal's structure or ground state is in some doubt; see the notes after the results.", "values": {"electron_mass_mₑ": 0.57, "electron_masses_by_direction_mₑ": {"at 6° from c": 0.47, "along b": 0.62, "at 6° from the normal to the bc plane": 0.66}, "electron_density_of_states_mass_mₑ": 0.56, "effective_density_of_conduction_states_at_300_K_per_cm3": 1.1e+19, "conduction_bottom_at": "Γ", "distance_to_the_next_conduction_band_eV": 1.02, "hole_mass_mₑ": 7.0, "hole_masses_by_direction_mₑ": {"at 5° from [10−1]": 4.1, "along b": 9.1, "at 28° from the normal to the ab plane": 13}, "hole_density_of_states_mass_mₑ": 8.9, "effective_density_of_valence_states_at_300_K_per_cm3": 6.7e+20, "valence_top_at": "near k = (0.73, 0.02, −0.1)", "distance_to_the_next_valence_band_eV": 0.01}, "structure": {"cell": {"a": 10.147, "b": 9.326, "c": 5.224, "beta": 110.26}, "sites": [["Li", "4e", 0, 0.105, 0.25], ["Li", "4e", 0, 0.7872, 0.25], ["As", "8f", 0.2081, 0.4043, 0.2366], ["O", "8f", 0.1282, 0.2519, 0.126], ["O", "8f", 0.1195, 0.084, 0.6412], ["O", "8f", 0.1385, 0.4653, 0.4814]], "relaxed_in": "r²SCAN", "starting_structure": "a measured one from the Crystallography Open Database"}, "ground_state": {"method": "r²SCAN", "program": "dft", "energy_above_hull_meV_per_atom": 27, "magnetic_order": "none"}, "notes_on_the_results": {"notes": ["The remaining notes are on the crystal's structure and ground state.", "The crystal lies 27 meV per atom above another structure of this formula, a measured one (COD 1529820) in space group R-3."]}, "run_times": {"this_property": ["r²SCAN single point with band energies, 5 runs (20 atoms, 40 k-points): from 8 s (bands at 78 k-points) to 21 s (bands at 320 k-points) on 16 vCPUs (AMD EPYC), summing to 62 s.", "r²SCAN single point with band energies (20 atoms, 40 k-points, bands at 1 k-point): 8 s on 4 vCPUs (AMD EPYC).", "BoltzTraP2, band interpolation and Boltzmann transport (20 atoms, 8 bands, 560 irreducible k-points): 9 s on 4 vCPUs (AMD EPYC).", "Together these used 18 vCPU-minutes."]}}